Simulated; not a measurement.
{"formula": "KCO", "space_group": "I4/mmm", "property": "band gap", "method": {"name": "HSE06, without phonons or spin–orbit coupling, but for the values that name the coupling", "program": "dft", "known_error": "In our tests on 150 semiconductors to which it gave 1 to 4 eV, HSE06 missed the measured gap by 0.3 eV on average, and was up to about 1 eV too narrow in ionic ones."}, "notes": ["HSE06's band edges were sought on its k-mesh, at points where the ground state's bands lie at or near their edges, and where its own levels pointed to a narrower gap. So a place that symmetry doesn't fix is usually taken from those bands, and is only rough.", "Coordinates of k are in the reciprocal axes of the conventional cell."], "structure": {"cell": {"a": 3.914, "c": 12.677}, "sites": [["K", "4e", 0, 0, 0.1416], ["C", "4e", 0, 0, 0.4515], ["O", "4e", 0, 0, 0.3492]], "relaxed_in": "r²SCAN", "starting_structure": "a calculated one from the Materials Cloud three-dimensional crystals database, as copied in the data set Massive Atomic Diversity"}, "values": {"band_gap_eV": 3.61, "gap_type": "indirect, but nearly direct", "valence_top_at": "near k = (0.3, 0, 0)", "conduction_bottom_at": "Γ", "least_direct_gap_eV": 3.63, "least_direct_gap_at": "Γ", "band_gap_with_spin_orbit_eV": 3.61}, "ground_state": {"method": "r²SCAN", "program": "dft", "energy_above_hull_meV_per_atom": 357, "band_gap_eV": 2.86, "magnetic_order": "none"}, "notes_on_the_results": {"notes": ["Spin–orbit coupling doesn't change the gap in r²SCAN on this structure, and so is taken not to change HSE06's."]}, "run_times": {"this_property": ["HSE06 single point with band energies (6 atoms, 147 k-points, bands at 3 k-points): 10 s on 16 vCPUs (AMD EPYC).", "r²SCAN+SOC single point with band energies (6 atoms, 100 k-points, with a search for the band edges over many further k-points): 6 s on 16 vCPUs (AMD EPYC).", "Together these used 4.3 vCPU-minutes.", "Of these, the runs added for a study of the band edges with spin–orbit coupling (methods run: r²SCAN+SOC) used 96 vCPU-seconds.", "A calculation may also rest on runs that weren't added for it."]}}